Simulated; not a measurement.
{"formula": "Zn4P6N12S", "space_group": "I-43m", "property": "point defect", "of": {"defect": "interstitial N"}, "method": {"name": "r²SCAN supercell at one k-point, searched from several starting structures in PBEsol, corrected for its size, and set against HSE06's band edges", "program": "VASP 6.6.1, with our DFT code for the band edges and the permittivity, and pydefect 0.10.1 for the correction"}, "notes": ["The remaining notes are on the crystal's structure and ground state.", "The gap in r²SCAN is typically 20 to 30% too narrow, by our tests."], "caution": "Some of these results are doubtful; see the notes after them.", "structure": {"cell": {"a": 8.176}, "sites": [["Zn", "8c", 0.1658, 0.1658, 0.1658], ["P", "12d", 0.25, 0.5, 0], ["N", "24g", 0.1401, 0.1401, 0.41], ["S", "2a", 0, 0, 0]], "relaxed_in": "r²SCAN", "starting_structure": "a calculated one from the Materials Project"}, "values": {"host_band_gap_eV": 5.83, "stable_charges": [1, 0, -1, -3], "further_charges_may_be_stable": true, "transition_levels": [{"charges": "+1/0", "above_valence_band_eV": 1.81, "below_conduction_band_eV": 4.02}, {"charges": "0/-1", "above_valence_band_eV": 3.15, "below_conduction_band_eV": 2.68}, {"charges": "-1/-3", "above_valence_band_eV": 5.22, "below_conduction_band_eV": 0.61}], "formation_energy_with_fermi_level_at_valence_band_top_eV": {"+1": 2.71, "0": 4.51, "-1": 7.66, "-2": 13.49, "-3": 18.1}, "formation_energy_with_fermi_level_in_mid_gap_eV": 4.51, "growth_for_these_energies": {"chemical_potentials_from_elements_at_0_K_eV": {"N": -0.91}, "in_equilibrium_with": ["solid ZnS from the Materials Project", "solid ZnP₂ from the Materials Project"]}, "unpaired_electrons": {"+1": 2, "0": 1, "-1": 0, "-3": 0}, "capture_of_a_carrier": {"charge_before": -1, "captures": "hole", "zero_phonon_line_eV": 3.15, "relaxation_energy_eV": 0.51, "mean_phonon_energy_meV": 63, "huang_rhys_factor": null, "classical_barrier_to_nonradiative_capture_eV": 3.39, "emission_peak_if_radiative_eV": 2.64, "emission_width_at_300_K_eV": 0.46}}, "ground_state": {"method": "r²SCAN", "program": "our DFT code", "energy_above_hull_meV_per_atom": 0, "magnetic_order": "none"}, "notes_on_the_results": {"notes": ["Charges from +3 to −3 were calculated, in a supercell of 92 atoms whose images lie 11.6 Å apart. There, at one mean-value k-point, away from Γ, VASP relaxed 24 defect structures with PBEsol, and then, with r²SCAN, the best at each charge that the defect held. A relaxation stops, often at its first step in the second functional, once it is predicted to gain under 4 meV more in the first or 8 meV in the second, and that gain is counted. One that runs out of steps may have up to 50 meV left. The size correction (after Kumagai and Oba) uses a static permittivity of 8.1.", "Aligned by the mean electrostatic potential, HSE06's valence-band top lies 0.68 eV below r²SCAN's, and its conduction-band bottom 0.34 eV above r²SCAN's, whose gap is 4.81 eV with the supercell's settings. Unless it is said below, a deep level stays put while those edges move, so its depth changes by that edge's shift.", "The level (−1/−3) takes more than one electron at once (negative U), and there the charge −2 lies 0.61 eV higher.", "At a charge of −3, it has 2 P at 1.77 Å and 1 Zn at 2.09 Å, and one Zn atom has moved 0.7 Å towards it. At a charge of −1, it has 1 S at 1.68 Å and 2 Zn at 1.89 Å, and one S atom has moved 0.8 Å away from it. At a charge of 0, with one unpaired electron and 72% of the atoms' spin on one N, it has 1 S at 1.67 Å and 2 Zn at 1.97 Å, and one S atom has moved 0.8 Å away from it. At a charge of +1, with two unpaired electrons and 79% of the atoms' spin on one N and one S, it has 1 S at 1.57 Å, and one S atom has moved 0.8 Å away from it. At a charge of +3, it has 1 S at 1.45 Å, and one Zn atom has moved 2.0 Å away from it.", "By these energies the crystal can't form from N₂ at 1000 K and 1 bar (−1.03 eV for N), so the growth that needs the least of that gas is taken, whether or not it is the best. From its element at 0 K, whatever else that would form, it costs 0.91 eV less.", "At a charge of −1 the defect can capture a hole from the valence-band top, which frees 3.15 eV. The atoms then move, by 8.1 amu^½ Å in mass-weighted distance, and give 0.51 eV to phonons, so the emission peaks at 2.64 eV. Of that relaxation, 0.23 eV is the correction for the cell's size, mostly for the ions' polarisation beyond it. The motion and its forces are only those within the cell. By the forces that set off that motion, the phonons' mean energy is 63 meV, and so the Huang–Rhys factor is 8.1. That makes the band 0.42 eV wide at half its height in the cold, and 0.46 eV at 300 K. The two states' parabolas cross 3.4 eV up, which is the classical barrier to capture without light. Any error in HSE06's gap passes into these energies. Stiff modes rule the phonons' mean energy, and far softer ones the atoms' motion, so that Huang–Rhys factor can't be trusted. The hole is taken from its band's edge, though by this method it first traps itself in this crystal, by perhaps 0.22 eV, which would lower the zero-phonon line by as much. In our tests in GaN, this method's emission peaks were 0.15 to 0.9 eV too low.", "The search stops at a charge of +3, though the defect has more electrons to lose. So a level may be missing, and the formation energy too high where the Fermi level is low.", "At a charge of +3, but for the move of the valence-band top to HSE06's, holes are bound hardly more deeply than in the perfect crystal, if at all, and may lie on the host. So that charge isn't counted. Whether a charge more positive than +1 is stable isn't known, since that turns on an energy that this method can't give.", "These numbers aren't settled, and are only for information. With the Fermi level at the valence-band top, the formation energy came out at 2.26 eV at a charge of +3 and 2.54 eV at +2. Counted from the valence-band top, the runs put the level (+3/+1) at 0.22 eV.", "The size correction reaches 1.8 eV, so the energy at a charge of −3 is less sure. Each charge's spin was chosen at a k-point that splits degenerate levels, and in PBEsol unless another came close there, so a higher one may be the true one. Only its likeliest places were calculated, so a lower one may have been missed. At a charge of +3 it has pushed one Zn so far that it may have taken that atom's site, and left that atom as the interstitial. The two may then cost less apart. Only the nearest neighbours are listed, so longer bonds may be left out. HSE06 often makes so wide a gap too narrow, by a few tenths of an eV or, in the widest, by over 2 eV, so levels may lie further from one edge or both than is given, and one just inside the true gap may be missed. The edges' error also passes into the formation energies of charged states, and of those with a shallow or localised carrier."], "on_the_method": {"known_error": "This sort of defect wasn't checked systematically, but donors' levels deeper than 0.1 eV were 0.4 eV from measured ones on average, and anion vacancies' 0.6 eV; formation energies were 0.5 eV off for Schottky and Frenkel pairs, nearly all in halides, and a like calculation of neutral oxygen vacancies was 0.8 eV off."}}, "run_times": {"this_property": ["Our DFT code, r²SCAN single point (23 atoms, 32 k-points): 10 s on 4 vCPUs (AMD EPYC).", "Our DFT code, HSE06 single point with band energies (23 atoms, 3×3×3 k-mesh, bands at 4 k-points): 62 s on 16 vCPUs (AMD EPYC).", "Our DFT code, r²SCAN single point with band energies (23 atoms, 4×4×4 k-mesh, bands at 4 k-points): 13 s on 4 vCPUs (AMD EPYC).", "Our DFT code, r²SCAN DFPT Γ-point phonons, permittivity and Born charges with their ground state (23 atoms, 32 k-points, further k-points of its own for the field's response): 43 s on 16 vCPUs (AMD EPYC).", "pydefect, finite-size charge corrections, 29 runs: 2 to 3 s each on 4 vCPUs, summing to 59 s.", "Its runs, timed or not, include those on the perfect crystal, and any on an element, but not those behind its hull of competing phases."]}}